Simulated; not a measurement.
{"formula": "BN", "space_group": "F-43m", "property": "second-order optical susceptibility", "method": {"name": "r²SCAN perturbation theory to third order, for the electrons at low frequency with the ions held", "program": "The DFT code, with our own scripts for the figures over directions", "known_error": "In our tests on 17 crystals with gaps over 1.5 eV in r²SCAN, a main entry was typically 15% from the one measured with infrared light and at worst 3 times it, in NaNO₂, and small entries were far rougher."}, "notes": ["The response has local fields but no excitons, and keeps r²SCAN's own gap, which is about 5.0 eV on its k-mesh, though a mesh can miss the band edges.", "d is half of χ⁽²⁾, in Voigt's notation with x, y and z along a, b and c. Symmetry, and Kleinman's at low frequency, gives the entries that aren't listed, and all change sign in the inverted crystal.", "A powder's d is Kurtz and Perry's root mean square over orientations, which ignores phase matching. The largest d is a size, without its sign.", "Miller's ratio is the powder's d over the cube of the mean linear susceptibility.", "A direction in square brackets is a lattice vector's.", "The remaining notes are on the crystal's structure and ground state.", "The measured crystal that matches it was made under high pressure, and may be only metastable at normal pressure.", "A real form can lie above another if it is made at high pressure or temperature. DFT can also misrank two forms, as r²SCAN puts rutile above anatase, and hcp Co above bcc.", "The gap in r²SCAN is typically 20 to 30% too narrow, by our tests."], "values": {"powder_d_pm_per_V": 2.09, "largest_d_with_pump_and_harmonic_polarised_alike_pm_per_V": 2.85, "light_polarised_for_that_d": "along [111]", "d_pm_per_V": {"d14": 2.47}, "refractive_index": 2.111, "miller_ratio_pm_per_V": 0.051}, "measured": ["Measured: refractive index 2.117 (zincblende, visible range).", "Measured: refractive index 2.117 (cubic (zincblende), at 589 nm, 300 K).", "Measured: refractive index 2.11 (cubic, at 500 nm, 298 K)."], "structure": {"cell": {"a": 3.61}, "sites": [["B", "4a", 0, 0, 0], ["N", "4c", 0.25, 0.25, 0.25]], "relaxed_in": "r²SCAN", "starting_structure": "a measured one from the Crystallography Open Database"}, "ground_state": {"method": "r²SCAN", "program": "dft", "energy_above_hull_meV_per_atom": 59, "magnetic_order": "none"}, "notes_on_the_results": {"notes": ["The remaining notes are on the crystal's structure and ground state.", "The crystal lies 59 meV per atom above another structure of this formula, a measured one (COD 9008997) in space group P6_3/mmc, whose strongest bonds, judged by their lengths, form layers."]}, "run_times": {"this_property": ["r²SCAN DFPT Raman tensors and χ⁽²⁾ with their ground state (2 atoms, 6×6×6 k-mesh, 12×12×12 k-mesh for the field's response in a reduced basis): 50 s on 16 vCPUs (AMD EPYC)."]}}